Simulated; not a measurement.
{"formula": "CsNiNbO2F4", "space_group": "C2", "property": "effective masses", "method": {"name": "r²SCAN+U without spin–orbit coupling or phonons, as the bare bands' conductivity masses, averaged over each edge's carriers at 300 K", "program": "The DFT code and BoltzTraP2 26.3.1"}, "notes": ["A carrier's mass is the harmonic mean over directions.", "The distance to the next band is the least at one k-point, among the states within 0.1 eV of the edge.", "The moments are held in their order, which a real crystal may have lost at 300 K. Another order, even of nearly the same energy, can halve or double a heavy mass.", "Values are capped at 50 mₑ. A heavier mass is only rough, and the interpolation's noise can make it far too light.", "These masses can depend strongly on the U, and with the same U two codes differed by a quarter in one of our tests. Real carriers in such a crystal may hop as small polarons, which are left out.", "The remaining notes are on the crystal's structure and ground state.", "In our tests on five chlorides and bromides, the gap in r²SCAN with a U was up to 1.5 eV too narrow. We have tested no fluoride, whose gap may be several eV too narrow.", "r²SCAN+U can choose the wrong magnetic order, or give one to a crystal that really has none."], "caution": "Some of these results are doubtful; see the notes after them.", "values": {"electron_mass_mₑ": 2.0, "electron_masses_by_direction_mₑ": {"normal to the bc plane": 0.7, "along b": 17, "along c": 36}, "electron_density_of_states_mass_mₑ": 4.8, "effective_density_of_conduction_states_at_300_K_per_cm3": 2.7e+20, "distance_to_the_next_conduction_band_of_its_spin_eV": 0.0, "hole_mass_mₑ": 9.0, "hole_masses_by_direction_mₑ": {"along c": 3.2, "along b": "over 50", "normal to the bc plane": "over 50"}, "hole_density_of_states_mass_mₑ": 14, "effective_density_of_valence_states_at_300_K_per_cm3": 1.3e+21, "distance_to_the_next_valence_band_of_its_spin_eV": 0.0}, "structure": {"cell": {"a": 10.402, "b": 10.599, "c": 7.389, "beta": 134.72}, "sites": [["Cs", "2a", 0, 0, 0], ["Cs", "2b", 0, 0.2597, 0.5], ["Ni", "4c", 0.0007, 0.6202, 0.7519], ["Nb", "4c", 0.2427, 0.3778, 0.2602], ["O", "2a", 0, 0.3072, 0], ["O", "2b", 0, 0.9089, 0.5], ["O", "4c", 0.1894, 0.4966, 0.3683], ["F", "2a", 0, 0.6928, 0], ["F", "2b", 0, 0.5535, 0.5], ["F", "4c", 0.2014, 0.4887, 1.0034], ["F", "4c", 0.202, 0.7403, 0.8903], ["F", "4c", 0.2048, 0.7433, 0.5062]], "relaxed_in": "r²SCAN+U (U = 2.4 eV on Ni)", "starting_structure": "a calculated one from the Materials Project"}, "ground_state": {"method": "r²SCAN+U", "program": "dft", "energy_above_hull_meV_per_atom": 2, "magnetic_order": "antiferromagnetic"}, "notes_on_the_results": {"notes": ["Holes: 3.18 mₑ along c, 61 along b and 210 normal to the bc plane, with a harmonic mean of 8.96. Their density-of-states mass, with all bands and valleys, is 13.6 mₑ. At the edge's own wavevector, the next band of its spin lies 0.03 eV lower. Among the states within 0.1 eV of the edge, that vertical distance falls to zero.", "The magnetic cell is twice as large as the crystal's primitive cell. That folds the bands, so the next band can be the same one, brought from another wavevector."], "on_the_method": {"known_error": "We have no test on magnets or on bands as narrow as its holes', whose masses depend strongly on the functional and the U, and whose real carriers often hop as small polarons."}}, "run_times": {"this_property": ["r²SCAN+U single point with band energies, 7 runs (36 atoms, 64 k-points, spin-polarised): from 76 s (bands at 36 k-points) to 9.2 min (bands at 160 k-points) on 16 vCPUs (Intel Xeon), summing to 43 min.", "BoltzTraP2, band interpolation and Boltzmann transport (36 atoms, 22 bands, 484 irreducible k-points): 5 s on 4 vCPUs (AMD EPYC).", "Together these used 11 vCPU-hours."]}}